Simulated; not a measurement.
{"series": "Guests making the same hops into vacancies of amorphous TiB₂, in which only the guest changes", "guest": "Ta", "host": "amorphous TiB₂", "what": "One Ta atom on a site of Ti, hopping into a vacancy of that site's element beside it. A real glass needn't diffuse by vacancies, which can close up, above all when it's warm.", "method": "Plane-wave PAW DFT in our DFT code, in neutral cells at the host's own lattice, with a Gaussian smearing of 0.1 eV and no vibrational terms. r²SCAN relaxed the atoms to about 0.025 eV/Å, and ran climbing-image elastic bands to 0.06, at the one k-point (¼, ¼, ¼) and without the program's default test that a top has only one unstable direction. Its energies are single points with a search for lower electronic states, on a shifted 2×2×2 mesh, with a smooth cutoff centred on 510 eV, and are extrapolated to no smearing. PBEsol and RPBE have the same structures, scaled to the host's volume in that functional, with no relaxation or search of their own, so a very low barrier can come out negative. They start from r²SCAN's state, or for a foreign guest from V to Ni afresh, with a moment on it.", "search": "The learned potential PET-MAD-S 1.6 tried 24 random vacancies, each with up to three of its nearest like atoms. 24 stayed open at both ends of a hop with a barrier, and each took its easiest such hop. r²SCAN ran 12 of them for the host's own atom, and these are among those that it confirmed. So they aren't a fair sample of all its sites, and probably favour that atom over a guest. A guest starts from that atom's band. The potential also relaxed three bowed paths for it, and r²SCAN ran the lowest that went another way, if that was about as low. Other neighbours' hops, and the vacancy's way back round the guest, weren't tried.", "definitions": "The substitution energy is that of exchanging a host atom for the guest, with both elements as reservoirs. It and the binding count from any lower state to which the host relaxed once its atom was put back (host_settled_by_eV). A vacancy's formation energy is against its own element too. The binding is positive where the guest makes the vacancy cheaper to form. The barrier is the path's top over its start. The activation over the host's own atom is the guest's barrier, less that atom's on the same hop and less the binding. An element's reference is its crystal, relaxed in each functional: body-centred cubic Ta; hexagonal close-packed Ti. A rate is (kT/h) exp(−barrier/kT), with that prefactor assumed, for a guest that is already at the start. It ignores the hop back, and so is no rate of diffusion. Neighbours lie within 0.45 Å of the sum of the two covalent radii. Charges and volumes are Bader's, and are null where the program warned of unstable basins at or beside the guest, and for Be, whose charges proved erratic. Moments are Hirshfeld's, and in a host that is otherwise no magnet a small one on the cell alone may be an artefact. atoms_near lists those within 3.6 Å of the guest, by their x, y and z from it in Å. band is at the one k-point, and gives each image's distance of the guest from its start in Å, and its energy in eV. Of the other bands, an unfinished one was usually stopped as too high, so its top is no saddle, and one to no well ends under 0.05 eV below its top. band's_warnings are the program's own codes. estimated_change_at_a_relaxed_volume_eV comes from the pressures and the bulk modulus, and isn't included in any value.", "lab_check": "This sort of host hasn't been checked. In metallic glasses, changes between guests in the main method's mean activation over the host's own atom missed those in measured activation energies of diffusion by 105% of their size.", "known_errors": "Sites differ, and one guest's barriers in one host scatter by a median 60% of their mean. A missed path leaves a barrier too high. Twice as many bowed paths from another seed moved 48 barriers by a mean of 0.000 eV (0.0% of their mean size). Going from the one k-point to the mesh moved 1309 barriers of voids and vacancies by a mean of 0.05 eV (5% of their mean size), and a 3×3×3 mesh then moved 16 voids' barriers by a mean of 0.02 eV (1% of their mean size). VASP's r²SCAN, on the same structures, differed from 23 barriers by a mean of 0.005 eV (0.5% of their mean size). The test of a top's order left 13 voids' barriers unchanged, 12 of them in metallic glasses. Three more, in trial cells of nitrides, gave no comparison, as the repeat found a lower start. No larger cell was tried.", "the_host": {"cells": "3 periodic cells with no surface, chosen from four or five for a low energy and no strong Bragg peak, though so small a cell can be partly ordered or demixed. Learned potentials quenched them from the melt (NEP89, under 1 GPa, at about 100 and 500 K/ps). The learned PET-MAD-S 1.6 annealed each briefly and kept whichever of 450 or more local disturbances, swaps of unlike atoms among them, lowered it, and r²SCAN relaxed it to about zero stress. Such a glass can still settle further, and a deposited film can be more porous, less pure or crystalline.", "atoms_in_a_cell": {"B": 80, "Ti": 40}, "in_r²SCAN_without_spin": {"density_g_cm3": 4.17, "one_cell's_rough_bulk_modulus_GPa": 210, "states_at_the_Fermi_level_per_eV_and_atom": 0.28, "mean_Bader_charges_e": {"B": -0.72, "Ti": 1.43}}}, "over_the_hops": {"on_Ti_sites": {"substitution_energy_eV": {"count": 4, "mean": {"r²SCAN": 0.6, "PBEsol": 0.56, "RPBE": 0.53}, "r²SCAN's_range": [0.53, 0.7], "r²SCAN's_standard_error": 0.04, "methods'_agreement_beyond_0.05_eV": {"on_each_member's_sign": {"agree": 4, "disagree": 0}, "on_each_pair's_order": {"agree": 4, "disagree": 0, "too_close_to_tell": 2}}}, "binding_to_the_vacancy_eV": {"count": 4, "mean": {"r²SCAN": 0.06, "PBEsol": 0.06, "RPBE": 0.06}, "r²SCAN's_range": [-0.06, 0.17], "r²SCAN's_standard_error": 0.05, "methods'_agreement_beyond_0.05_eV": {"on_each_member's_sign": {"agree": 2, "disagree": 0, "too_close_to_tell": 2}, "on_each_pair's_order": {"agree": 5, "disagree": 0, "too_close_to_tell": 1}}}, "barrier_eV": {"count": 4, "mean": {"r²SCAN": 2.29, "PBEsol": 2.32, "RPBE": 2.21}, "r²SCAN's_range": [1.88, 2.81], "r²SCAN's_standard_error": 0.22, "methods'_agreement_beyond_0.05_eV": {"on_each_member's_sign": {"agree": 4, "disagree": 0}, "on_each_pair's_order": {"agree": 5, "disagree": 0, "too_close_to_tell": 1}}}, "activation_over_the_host's_own_atom_eV": {"count": 4, "mean": {"r²SCAN": 0.52, "PBEsol": 0.52, "RPBE": 0.49}, "r²SCAN's_range": [0.43, 0.61], "r²SCAN's_standard_error": 0.05, "methods'_agreement_beyond_0.05_eV": {"on_each_member's_sign": {"agree": 4, "disagree": 0}, "on_each_pair's_order": {"agree": 4, "disagree": 1, "too_close_to_tell": 1}}}}}, "hops": [{"hop": 1, "cell": 2, "between_sites_of": "Ti", "barrier_eV": {"r²SCAN": 2.48, "PBEsol": 2.48, "RPBE": 2.37}, "end_over_start_eV": {"r²SCAN": 1.32, "PBEsol": 1.25, "RPBE": 1.25}, "substitution_energy_eV": {"r²SCAN": 0.64, "PBEsol": 0.59, "RPBE": 0.57}, "binding_to_the_vacancy_eV": {"r²SCAN": 0.17, "PBEsol": 0.17, "RPBE": 0.16}, "activation_over_the_host's_own_atom_eV": {"r²SCAN": 0.61, "PBEsol": 0.59, "RPBE": 0.57}, "barrier_of_the_host's_own_atom_eV": {"r²SCAN": 1.7, "PBEsol": 1.71, "RPBE": 1.64}, "vacancy's_formation_energy_with_no_guest_eV": {"r²SCAN": 2.41, "PBEsol": 2.81, "RPBE": 2.27}, "log10_of_the_hop's_rate_per_s": {"100 °C": {"r²SCAN": -20.7, "PBEsol": -20.5, "RPBE": -19.1, "spread": 1.6}, "400 °C": {"r²SCAN": -5.5, "PBEsol": -5.4, "RPBE": -4.6, "spread": 0.9}}, "in_r²SCAN": {"with_no_vacancy": {"distance_from_the_site_Å": 0.0, "neighbours": {"B": {"count": 11, "shortest_Å": 2.3, "mean_Å": 2.51}, "Ti": {"count": 8, "shortest_Å": 2.77, "mean_Å": 3.1}}, "charge_e": 1.22, "volume_Å³": 13.6, "moment_μB": 0.0, "cell's_moment_μB": 0.3}, "at_the_start": {"neighbours": {"B": {"count": 9, "shortest_Å": 2.25, "mean_Å": 2.38}, "Ti": {"count": 7, "shortest_Å": 2.94, "mean_Å": 3.16}}, "charge_e": 1.39, "volume_Å³": 13.7, "moment_μB": 0.0, "atoms_near": "B -1.38 1.17 -1.33; B -0.70 -1.34 1.75; B 0.25 -2.23 0.58; B 1.39 1.07 1.52; B 2.31 0.07 0.36; B -0.11 1.96 1.28; B 1.84 -1.54 -0.05; B -2.11 -0.46 -1.22; B -1.58 2.18 0.15; Ti -2.01 -2.15 0.12; B 2.44 1.65 -0.59; B 1.42 2.59 0.64; Ti 0.62 -2.41 -1.81; Ti -0.19 0.37 3.06; Ti 1.66 -1.35 2.26; Ti 0.72 2.21 -2.17; Ti -0.56 -0.18 -3.18; B -1.85 -1.94 -2.25; Ti 2.84 -0.13 -2.06"}, "at_the_top": {"neighbours": {"B": {"count": 10, "shortest_Å": 2.18, "mean_Å": 2.51}, "Ti": {"count": 5, "shortest_Å": 2.67, "mean_Å": 3.14}}, "charge_e": 1.4, "volume_Å³": 14.0, "moment_μB": 0.0, "atoms_near": "B -0.17 0.90 -1.97; B 1.08 1.82 0.62; B 0.54 -1.72 1.36; B -0.42 2.15 -0.59; B -0.98 -0.80 -1.91; B 2.37 0.72 0.71; B -2.00 1.71 0.21; Ti -0.82 -2.48 -0.51; B 1.42 -2.44 -0.01; Ti 1.21 0.11 2.59; B -2.57 -1.02 -0.93; B -1.19 -2.07 1.69; Ti -0.65 2.41 1.89; B -2.62 -1.56 0.80; B -3.15 0.32 0.02; B 3.35 -0.17 -0.47; Ti -2.48 0.89 -2.26; B -2.69 1.30 1.79; B 2.62 2.33 -0.02; Ti 2.93 -1.44 1.49"}, "moving_most_across_the_top": "the guest", "at_the_end": {"neighbours": {"B": {"count": 11, "shortest_Å": 2.25, "mean_Å": 2.42}, "Ti": {"count": 5, "shortest_Å": 2.7, "mean_Å": 3.04}}, "charge_e": 1.37, "volume_Å³": 12.9, "moment_μB": 0.0}, "jump_Å": 2.32, "neighbours_left_behind": 9, "other_atoms_that_moved_over_1_Å": [], "band": [[0.0, 0.0], [0.2, 0.2], [0.5, 1.12], [1.0, 2.21], [1.4, 2.57], [1.8, 2.23], [2.1, 1.62], [2.3, 1.38]], "moved_with_spin": false, "rise_in_the_cell's_pressure_from_start_to_top_GPa": 0.59, "estimated_change_at_a_relaxed_volume_eV": {"barrier": 0.01}}}, {"hop": 2, "cell": 2, "between_sites_of": "Ti", "barrier_eV": {"r²SCAN": 1.99, "PBEsol": 1.91, "RPBE": 1.98}, "end_over_start_eV": {"r²SCAN": -0.06, "PBEsol": -0.17, "RPBE": 0.0}, "substitution_energy_eV": {"r²SCAN": 0.7, "PBEsol": 0.64, "RPBE": 0.61}, "binding_to_the_vacancy_eV": {"r²SCAN": 0.06, "PBEsol": 0.05, "RPBE": 0.05}, "activation_over_the_host's_own_atom_eV": {"r²SCAN": 0.45, "PBEsol": 0.4, "RPBE": 0.44}, "barrier_of_the_host's_own_atom_eV": {"r²SCAN": 1.49, "PBEsol": 1.47, "RPBE": 1.5}, "vacancy's_formation_energy_with_no_guest_eV": {"r²SCAN": 3.32, "PBEsol": 3.61, "RPBE": 3.05}, "log10_of_the_hop's_rate_per_s": {"100 °C": {"r²SCAN": -14.0, "PBEsol": -13.0, "RPBE": -13.9, "spread": 1.0}, "400 °C": {"r²SCAN": -1.8, "PBEsol": -1.2, "RPBE": -1.7, "spread": 0.6}}, "in_r²SCAN": {"with_no_vacancy": {"distance_from_the_site_Å": 0.0, "neighbours": {"B": {"count": 10, "shortest_Å": 2.33, "mean_Å": 2.48}, "Ti": {"count": 8, "shortest_Å": 2.76, "mean_Å": 3.14}}, "charge_e": 1.22, "volume_Å³": 13.7, "moment_μB": 0.0, "cell's_moment_μB": 0.4}, "at_the_start": {"neighbours": {"B": {"count": 10, "shortest_Å": 2.32, "mean_Å": 2.47}, "Ti": {"count": 7, "shortest_Å": 2.74, "mean_Å": 3.15}}, "charge_e": 1.29, "volume_Å³": 13.7, "moment_μB": 0.0, "cell's_moment_μB": 0.5, "atoms_near": "B 2.31 0.06 -0.17; B -0.72 2.21 0.31; B -2.27 -0.14 -0.58; B 0.26 2.00 -1.20; B 1.73 -0.65 1.49; B -2.07 -1.02 0.86; B 0.92 -1.43 -1.79; B 1.82 1.53 -0.91; B -2.27 1.30 0.63; Ti 1.61 1.80 1.29; B 0.68 0.35 2.75; Ti -1.28 -2.36 -1.06; Ti -0.78 -0.39 -2.85; Ti -0.56 -2.21 2.08; Ti -1.98 1.82 -1.64; B -2.35 0.14 2.27; B 0.97 -3.07 -1.41; B -2.82 -0.59 -2.07; Ti -0.98 2.10 2.71; B -0.87 -0.31 3.46"}, "at_the_top": {"neighbours": {"B": {"count": 8, "shortest_Å": 2.17, "mean_Å": 2.46}, "Ti": {"count": 6, "shortest_Å": 2.99, "mean_Å": 3.25}}, "charge_e": 1.42, "volume_Å³": 15.5, "moment_μB": 0.0, "atoms_near": "B -0.05 -0.20 -2.16; B 0.38 0.75 2.04; B 1.19 1.81 -0.50; B -0.22 -1.77 -1.50; B 1.96 1.31 1.03; B 2.51 0.74 -0.63; B 0.51 -0.89 2.52; B -2.62 0.25 0.75; Ti -1.70 -0.92 2.28; Ti -2.57 -1.09 -1.16; B -2.80 1.16 -0.64; Ti 0.29 2.97 1.16; B 0.00 -2.48 2.14; Ti 1.48 1.43 -2.63; Ti -1.21 -3.18 0.33; B -0.99 -1.23 -3.08; B 0.81 -3.10 -1.37; B -0.56 1.84 2.94; Ti -1.87 0.96 -2.83; B 0.81 3.25 -1.29"}, "moving_most_across_the_top": "the guest", "at_the_end": {"neighbours": {"B": {"count": 12, "shortest_Å": 2.22, "mean_Å": 2.55}, "Ti": {"count": 7, "shortest_Å": 3.27, "mean_Å": 3.51}}, "charge_e": 1.58, "volume_Å³": 14.8, "moment_μB": 0.0}, "jump_Å": 3.33, "neighbours_left_behind": 12, "other_atoms_that_moved_over_1_Å": [], "band": [[0.0, 0.0], [0.1, 0.14], [0.3, 0.45], [0.8, 1.25], [1.3, 1.58], [1.8, 2.14], [2.3, 1.51], [2.8, 0.7], [3.2, 0.32], [3.3, -0.04], [3.3, -0.19]], "moved_with_spin": false, "rise_in_the_cell's_pressure_from_start_to_top_GPa": -0.4, "estimated_change_at_a_relaxed_volume_eV": {"barrier": 0.0}}}, {"hop": 3, "cell": 3, "between_sites_of": "Ti", "barrier_eV": {"r²SCAN": 1.88, "PBEsol": 1.96, "RPBE": 1.77}, "end_over_start_eV": {"r²SCAN": -0.3, "PBEsol": -0.44, "RPBE": -0.3}, "substitution_energy_eV": {"r²SCAN": 0.53, "PBEsol": 0.49, "RPBE": 0.46}, "binding_to_the_vacancy_eV": {"r²SCAN": -0.06, "PBEsol": -0.03, "RPBE": -0.05}, "activation_over_the_host's_own_atom_eV": {"r²SCAN": 0.43, "PBEsol": 0.48, "RPBE": 0.36}, "barrier_of_the_host's_own_atom_eV": {"r²SCAN": 1.51, "PBEsol": 1.51, "RPBE": 1.46}, "vacancy's_formation_energy_with_no_guest_eV": {"r²SCAN": 3.97, "PBEsol": 4.35, "RPBE": 3.72}, "log10_of_the_hop's_rate_per_s": {"100 °C": {"r²SCAN": -12.5, "PBEsol": -13.6, "RPBE": -11.1, "spread": 2.5}, "400 °C": {"r²SCAN": -0.9, "PBEsol": -1.6, "RPBE": -0.1, "spread": 1.5}}, "in_r²SCAN": {"with_no_vacancy": {"distance_from_the_site_Å": 0.0, "neighbours": {"B": {"count": 9, "shortest_Å": 2.24, "mean_Å": 2.38}, "Ti": {"count": 8, "shortest_Å": 2.86, "mean_Å": 3.17}}, "charge_e": 1.4, "volume_Å³": 12.9, "moment_μB": 0.0}, "at_the_start": {"neighbours": {"B": {"count": 9, "shortest_Å": 2.2, "mean_Å": 2.38}, "Ti": {"count": 7, "shortest_Å": 2.9, "mean_Å": 3.2}}, "charge_e": 1.46, "volume_Å³": 13.2, "moment_μB": 0.0, "atoms_near": "B 1.39 0.81 -1.51; B -1.00 2.02 -0.41; B -2.13 0.77 -0.39; B -2.16 -0.92 -0.05; B 1.59 -0.94 -1.47; B 1.53 0.65 1.69; B 0.74 -0.85 2.11; B 0.11 1.77 -1.72; B -1.88 -0.73 -1.79; Ti -0.18 -2.44 -1.57; Ti 1.58 -2.37 0.56; B -0.83 0.06 2.93; Ti 3.09 0.47 -0.16; Ti -1.47 -2.05 1.96; Ti 0.00 -0.02 -3.28; B -0.52 1.81 2.78; Ti -2.85 0.64 1.80; B 2.48 0.09 -2.57; Ti -2.07 1.54 -2.47; B -0.57 -3.52 0.41; B -0.89 3.43 0.59"}, "at_the_top": {"neighbours": {"B": {"count": 13, "shortest_Å": 2.23, "mean_Å": 2.54}, "Ti": {"count": 5, "shortest_Å": 3.17, "mean_Å": 3.32}}, "charge_e": 1.62, "volume_Å³": 13.4, "moment_μB": 0.0, "atoms_near": "B 1.78 -0.99 0.91; B -1.11 1.27 -1.48; B 0.36 -1.78 1.36; B -0.51 1.08 1.94; B -2.05 -0.05 -1.28; B -0.93 -0.78 2.11; B 1.15 -0.19 -2.19; B 1.17 1.55 1.67; B -0.84 2.56 -0.41; B -1.67 2.02 0.99; B -0.01 0.86 -2.70; B -2.11 -1.69 -0.98; B 2.50 0.54 1.37; Ti 3.00 -0.37 -0.96; Ti -3.02 -0.19 0.97; Ti 1.05 -0.48 3.13; B 1.61 -1.92 -2.30; Ti -1.56 -2.86 1.03; Ti 1.55 -3.10 -0.09"}, "moving_most_across_the_top": "the guest", "at_the_end": {"neighbours": {"B": {"count": 12, "shortest_Å": 2.35, "mean_Å": 2.46}, "Ti": {"count": 5, "shortest_Å": 2.83, "mean_Å": 3.05}}, "charge_e": 1.43, "volume_Å³": 12.6, "moment_μB": 0.0}, "jump_Å": 2.88, "neighbours_left_behind": 11, "other_atoms_that_moved_over_1_Å": [], "band": [[0.0, 0.0], [0.5, 0.81], [1.2, 1.81], [1.5, 1.71], [2.2, 0.79], [2.8, 0.24], [2.9, 0.16], [2.9, -0.43]], "moved_with_spin": false, "rise_in_the_cell's_pressure_from_start_to_top_GPa": 0.98, "estimated_change_at_a_relaxed_volume_eV": {"barrier": -0.01}}}, {"hop": 4, "cell": 3, "between_sites_of": "Ti", "barrier_eV": {"r²SCAN": 2.81, "PBEsol": 2.93, "RPBE": 2.71}, "end_over_start_eV": {"r²SCAN": 0.21, "PBEsol": 0.17, "RPBE": 0.21}, "substitution_energy_eV": {"r²SCAN": 0.54, "PBEsol": 0.51, "RPBE": 0.47}, "binding_to_the_vacancy_eV": {"r²SCAN": 0.06, "PBEsol": 0.06, "RPBE": 0.06}, "activation_over_the_host's_own_atom_eV": {"r²SCAN": 0.59, "PBEsol": 0.62, "RPBE": 0.58}, "barrier_of_the_host's_own_atom_eV": {"r²SCAN": 2.16, "PBEsol": 2.25, "RPBE": 2.08}, "vacancy's_formation_energy_with_no_guest_eV": {"r²SCAN": 3.67, "PBEsol": 3.9, "RPBE": 3.43}, "log10_of_the_hop's_rate_per_s": {"100 °C": {"r²SCAN": -25.1, "PBEsol": -26.7, "RPBE": -23.7, "spread": 3.0}, "400 °C": {"r²SCAN": -7.9, "PBEsol": -8.8, "RPBE": -7.2, "spread": 1.6}}, "in_r²SCAN": {"with_no_vacancy": {"distance_from_the_site_Å": 0.0, "neighbours": {"B": {"count": 9, "shortest_Å": 2.29, "mean_Å": 2.43}, "Ti": {"count": 8, "shortest_Å": 2.77, "mean_Å": 3.06}}, "charge_e": 1.22, "volume_Å³": 13.4, "moment_μB": 0.0}, "at_the_start": {"neighbours": {"B": {"count": 9, "shortest_Å": 2.26, "mean_Å": 2.41}, "Ti": {"count": 7, "shortest_Å": 2.78, "mean_Å": 3.09}}, "charge_e": 1.34, "volume_Å³": 13.6, "moment_μB": 0.0, "atoms_near": "B 1.73 1.46 0.06; B -0.54 -0.98 1.99; B -1.02 -1.97 0.65; B -0.19 -0.05 -2.32; B -1.76 0.43 -1.52; B 0.85 -1.35 -1.83; B 0.43 -2.36 -0.45; B -1.75 1.68 -0.25; Ti 1.72 0.28 2.17; B -1.97 1.44 1.49; Ti -1.45 -1.91 -1.65; Ti 0.14 2.45 -1.72; Ti 2.03 0.59 -2.16; Ti -3.01 -0.54 0.68; Ti 2.69 -1.96 -0.54; Ti 1.04 -2.68 1.89; B 1.45 3.19 0.19"}, "at_the_top": {"neighbours": {"B": {"count": 8, "shortest_Å": 2.19, "mean_Å": 2.47}, "Ti": {"count": 4, "shortest_Å": 2.65, "mean_Å": 2.97}}, "charge_e": 1.4, "volume_Å³": 14.2, "moment_μB": 0.0, "atoms_near": "B -1.95 0.48 0.88; B -1.83 0.69 -1.09; B 2.10 0.31 -0.72; B -0.20 -2.03 1.18; B -1.61 1.96 0.28; B 1.57 1.98 -0.68; Ti 2.06 -1.16 1.20; B -1.47 -0.63 -2.20; B 1.21 0.46 2.53; Ti 0.27 1.35 -2.66; B -0.64 -2.94 -0.16; Ti -1.04 -0.63 2.77; B 0.07 -1.09 -2.99; Ti -2.75 -1.60 -0.04; B 0.41 3.10 -1.04; B -0.68 3.34 0.31"}, "moving_most_across_the_top": "the guest", "at_the_end": {"neighbours": {"B": {"count": 9, "shortest_Å": 2.25, "mean_Å": 2.38}, "Ti": {"count": 7, "shortest_Å": 2.81, "mean_Å": 3.21}}, "charge_e": 1.49, "volume_Å³": 13.2, "moment_μB": 0.0}, "jump_Å": 2.71, "neighbours_left_behind": 11, "other_atoms_that_moved_over_1_Å": [], "band": [[0.0, 0.0], [0.2, 0.43], [0.7, 1.87], [1.4, 2.88], [2.0, 1.98], [2.6, 0.46], [2.7, 0.29]], "moved_with_spin": false, "rise_in_the_cell's_pressure_from_start_to_top_GPa": 0.53, "estimated_change_at_a_relaxed_volume_eV": {"barrier": 0.0}}}], "run_times": ["r²SCAN relaxations and elastic bands in our DFT code, for a hop into a vacancy, 4 runs (119 atoms): 24 to 36 s each on one H200.", "searches for lower electronic states, and single points in r²SCAN, PBEsol and RPBE, in our DFT code, 6 runs (119 to 120 atoms): 23 to 74 s each on one H200.", "a search for paths on the learned potential PET-MAD-S 1.6, 4 runs (119 atoms): 606 to 905 s each on 4 vCPUs (AMD EPYC, Intel Xeon).", "r²SCAN relaxations and elastic bands in our DFT code, for a hop into a vacancy, 4 runs (119 atoms): 19 to 42 s each on one H100.", "searches for lower electronic states, and single points in r²SCAN, PBEsol and RPBE, in our DFT code, 9 runs (119 to 120 atoms): 24 to 83 s each on one H100.", "r²SCAN relaxations in our DFT code, of a guest on the host's site, 4 runs (120 atoms): 50 to 124 s each on 8 vCPUs (AMD EPYC 9755, Intel Xeon).", "r²SCAN relaxation of an element's crystal in our DFT code, 2 runs (1 to 2 atoms): 11 to 12 s each on 8 vCPUs (AMD EPYC).", "PBEsol relaxation of an element's crystal in our DFT code, 2 runs (1 to 2 atoms): 8 s each on 8 vCPUs (AMD EPYC).", "RPBE relaxation of an element's crystal in our DFT code, 2 runs (1 to 2 atoms): 8 to 9 s each on 8 vCPUs (AMD EPYC)."]}